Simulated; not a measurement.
{"formula": "C12H12CaN2O8", "space_group": "P2_1/c", "property": "point defect", "of": {"defect": "F on O's site", "site": ["O", "4e", 0.2962, 0.5661, 0.5414]}, "method": {"name": "r²SCAN+rVV10 supercell at one k-point, searched from several starting structures in PBEsol, corrected for its size, and set against HSE06's band edges", "program": "VASP 6.6.1, with our DFT code for the band edges and the permittivity, and pydefect 0.10.1 for the correction"}, "notes": ["Charges from +1 to −1 were calculated, in a supercell of 140 atoms whose images lie 11.2 Å apart. There, at one mean-value k-point, away from Γ, VASP relaxed 14 defect structures with PBEsol, and then, with r²SCAN+rVV10, the best at each charge that the defect held. A relaxation stops, often at its first step in the second functional, once it is predicted to gain under 4 meV more in the first or 8 meV in the second, and that gain is counted. One that runs out of steps may have up to 50 meV left. The size correction (after Kumagai and Oba) uses a static permittivity of 3.4 to 5.4 by axis. Of three sites it is on the one that is lowest at a charge of +1, by 0.66 and 1.69 eV in PBEsol. Its other charges were started only there, and on another site its levels may differ. Of the four sites that O has, only three were calculated.", "Only the nearest neighbours are listed, so longer bonds may be left out.", "The remaining notes are on the crystal's structure and ground state.", "The gap in r²SCAN+rVV10 is typically 20 to 30% too narrow, by our tests."], "caution": "Some of these results are doubtful; see the notes after them.", "structure": {"cell": {"a": 7.77, "b": 9.825, "c": 8.766, "beta": 94.91}, "sites": [["Ca", "2a", 0, 0, 0], ["C", "4e", 0.0897, 0.2065, 0.3138], ["C", "4e", 0.1868, 0.5147, 0.9429], ["C", "4e", 0.1997, 0.1265, 0.4317], ["C", "4e", 0.2775, 0.5825, 0.0618], ["C", "4e", 0.3117, 0.194, 0.5384], ["C", "4e", 0.4025, 0.1232, 0.6541], ["O", "4e", 0.018, 0.1435, 0.2015], ["O", "4e", 0.0753, 0.1681, 0.8372], ["O", "4e", 0.2962, 0.5661, 0.5414], ["O", "4e", 0.4643, 0.5794, 0.2809], ["N", "4e", 0.3818, 0.5131, 0.1665], ["H", "4e", 0.1031, 0.5725, 0.8611], ["H", "4e", 0.2718, 0.6913, 0.0805], ["H", "4e", 0.3266, 0.1968, 0.0331], ["H", "4e", 0.3515, 0.5767, 0.4452], ["H", "4e", 0.38, 0.5162, 0.6113], ["H", "4e", 0.4903, 0.1707, 0.7405]], "relaxed_in": "r²SCAN+rVV10", "starting_structure": "a measured one from the Crystallography Open Database"}, "values": {"stable_charges": null, "transition_levels": null, "formation_energy_with_fermi_level_at_valence_band_top_eV": null, "formation_energy_with_fermi_level_in_mid_gap_eV": null}, "ground_state": {"method": "r²SCAN+rVV10", "program": "our DFT code", "energy_above_hull_meV_per_atom": 266, "magnetic_order": "none"}, "notes_on_the_results": {"notes": ["The band edges are HSE06's, by our DFT code, 3.9 eV apart. Aligned by the mean electrostatic potential, HSE06's valence-band top lies 0.49 eV below r²SCAN+rVV10's, and its conduction-band bottom 0.37 eV above r²SCAN+rVV10's, whose gap is 3.02 eV with the supercell's settings. Unless it is said below, a deep level stays put while those edges move, so its depth changes by that edge's shift.", "The defect's levels aren't settled, since at a charge of 0 a run didn't finish or didn't settle.", "The study goes on without counting those runs of the defect, so none of the numbers below is settled. As the Fermi level rises through the gap, the defect's charge goes from +1 to −1. (+1/−1) isn't settled: at a charge of 0, the search for a trapped electron found only one that has at most a quarter of its orbital on any one atom, and whose depth this method can't give. Such a carrier can still be a small polaron that one atom shares with its neighbours. By r²SCAN or r²SCAN+rVV10, with the self-interaction taken out, most that we examined had over two thirds of their orbital on seven atoms. Whatever that state's energy, the charges +1 and −1 cross 3.01 eV above the valence-band top and 0.87 eV below the conduction-band bottom, so the donor level is at least that deep. The charge of −1 may not be stable at all, since the state at a charge of 0 may lie lower.", "At a charge of +1, it has 2 H at 1.41 Å, where O had 2 H at 0.99 Å. At a charge of −1, it has 3 H at 1.79 to 2.18 Å, where O had 2 H at 0.99 Å (of which 1 H is now 2.64 Å away), and lies 0.9 Å off the site, and 2 H atoms have moved 1.4 Å off their sites.", "Formation energy, not settled: 1.04 eV with the Fermi level in mid-gap (−0.91 eV at the valence-band top and 1.24 eV at the conduction-band bottom), with chemical potentials, counted from the elements at 0 K, of −3.81 eV for F and −2.39 eV for O, in equilibrium with elemental C, solid CaCO₃ from the Materials Project, solid CaCO₃·6H₂O from the Materials Project, solid (NH₄)₂CO₃·H₂O from OQMD, solid CaF₂ from the Materials Project and solid (NH₄)₄(CO₃)(HCO₃)₂·H₂O from the Materials Project. By these energies the crystal can't form from H₂, N₂ and O₂ at 1000 K and 1 bar (−0.71 eV for H, −1.03 eV for N and −1.10 eV for O), so, of the growths that its competing phases allow, the one that needs the least of those gases is taken, whether or not it is the best. Where the energy is below zero, the defect would form until it had moved the Fermi level. These energies put the crystal 266 meV per atom above its competing phases of other formulas, so it is taken as level with them, which narrows the chemical potentials' range or fixes them.", "At a charge of 0 at least one starting structure didn't settle, or rearranged the whole cell, and is left out.", "These further numbers aren't settled. A state at a charge of 0 isn't counted, since a carrier might trap itself more deeply. If it is counted, then by r²SCAN+rVV10's own states, at +1, 0 and −1, the metastable (+1/0) lies 0.75 eV below the conduction-band bottom. A carrier in a wide orbital is counted from its band edge there, and moves with it from r²SCAN to HSE06. The energy of an electron in a wide orbital depends on the cell. At its one k-point, the perfect crystal's lowest empty level lies 0.01 eV above the conduction-band bottom. At a charge of 0 the search for a trapped electron found one that is bound by 1.74 eV, but only 23% of it lies on its leading atom. The distortion that traps the electron costs 0.60 eV, so that its light would peak at 1.54 eV."], "on_the_method": {"known_error": "Twenty donors' levels were 0.15 eV from measured ones on average, but the seven deeper than 0.1 eV were 0.4 off and the worst 1.4; formation energies were 0.5 eV off for Schottky and Frenkel pairs, nearly all in halides, and a like calculation of neutral oxygen vacancies was 0.8 eV off."}}, "run_times": {"this_property": ["Our DFT code, r²SCAN single point, 2 runs (70 atoms): 8 s (16 k-points) and 21 s (60 k-points) on 16 vCPUs (AMD EPYC).", "Our DFT code, r²SCAN single point with band energies, 4 runs (70 atoms): from 15 s (16 k-points, bands at 26 k-points) to 30 s (16 k-points, bands at 69 k-points) on 16 vCPUs, summing to 82 s.", "Our DFT code, HSE06 single point with band energies (70 atoms, 8 k-points, bands at 3 k-points): 2.9 min on 32 vCPUs (Intel Xeon).", "Our DFT code, r²SCAN DFPT Γ-point phonons, permittivity and Born charges with their ground state (70 atoms, 16 k-points, further k-points of its own for the field's response): 5.0 min on 16 vCPUs (Intel Xeon).", "pydefect, finite-size charge corrections, 27 runs: 2 to 7 s each on 4 vCPUs, summing to 92 s.", "Its runs, timed or not, include those on the perfect crystal, and any on an element, but not those behind its hull of competing phases."]}}